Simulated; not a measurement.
{"formula": "LaAuSb2", "space_group": "I4/mmm", "property": "Mössbauer parameters", "of": {"nucleus": "197Au"}, "method": {"name": "r²SCAN+rVV10", "program": "dft", "known_error": "Those of linear gold(I) were 11 to 38% too small, and those of square-planar gold(III) up to 1.9 mm/s off, most of all where the measured one is near zero."}, "notes": ["Spin–orbit coupling is left out, which can move the gradients at and beside Au and Sb. In our tests it moved some heavy elements' by next to nothing, and Bi's in Bi₂Se₃ by over half."], "caution": "The crystal's structure or ground state is in some doubt; see the notes after the results.", "structure": {"cell": {"a": 4.429, "c": 21.26}, "sites": [["La", "4e", 0, 0, 0.1224], ["Au", "4d", 0, 0.5, 0.25], ["Sb", "4c", 0, 0.5, 0], ["Sb", "4e", 0, 0, 0.3339]], "relaxed_in": "r²SCAN+rVV10", "starting_structure": "a calculated one from the Alexandria database"}, "values": {"sites": {"Au": {"isomer_shift_mm_per_s": null, "quadrupole_splitting_mm_per_s": -0.4, "Vzz_1e21_V_per_m2": -3.8, "asymmetry": 0, "Vzz_axis": "along c"}}}, "ground_state": {"method": "r²SCAN+rVV10", "program": "dft", "energy_above_hull_meV_per_atom": 39, "magnetic_order": "none"}, "notes_on_the_results": {"notes": ["The parameters are for atoms at rest. Velocities are for the γ ray of 77.3 keV. The splitting has the sign of eQVzz, for the ground level's tabulated quadrupole moment Q of +547 mb (Stone, IAEA, INDC(NDS)-0833, 2021).", "At Au the isomer shift comes out as +0.43 mm/s.", "By Löwdin's projections in the DFT code, Au's d orbitals hold 9.70 electrons, and dxy + dx²−y² − (dxz + dyz)/2 − dz² is +0.04, with z along the axis of Vzz. These counts move charge from anions to cations, so they compare only between sites with like neighbours, and to about 0.03 electron. A positive imbalance makes Vzz more positive, but uneven p orbitals, which aren't counted, often outweigh it.", "The isomer shift is against a source in Pt, from the density at the nucleus by a straight line that is fitted to the measured shifts of 12 sites. It misses those by nearly a fifth of their range, so the shift isn't given as a value.", "The remaining notes are on the crystal's structure and ground state.", "Another structure of this formula, a measured one (COD 1510213) in space group P4/nmm, lies 8 meV per atom below the crystal."]}, "run_times": {"this_property": ["r²SCAN+rVV10 single point with electric field gradients (8 atoms, 2,048 k-points): 2.2 min on 4 vCPUs (Intel Xeon).", "r²SCAN+rVV10 single point with electric field gradients on a coarser k-mesh as a check (8 atoms, 1,125 k-points): 88 s on 4 vCPUs (Intel Xeon).", "r²SCAN+rVV10 single point (8 atoms, 512 k-points): 39 s on 4 vCPUs (Intel Xeon).", "Together these used 17 vCPU-minutes."]}}